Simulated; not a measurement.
{"title": "P in place of N, by its depth in H-covered AlN(000-1)", "sort": "surface segregation", "process": "epitaxy on AlN from the vapour, or its doping, pretreatment or contamination", "equation": "P (deep) + N (shallow) → P (shallow) + N (deep)", "surface": "H-covered AlN(000-1): the face that ends in N. Three top atoms in four bear H.", "series": [{"series": "surface segregation, as the crystal changes (dopant: P; its sublattice: anion sites; face: (000-1); cover: H; with one top atom in four uncovered)", "what_changes": "the crystal", "here": "AlN"}, {"series": "surface segregation, as the face changes (dopant: P; its sublattice: anion sites; crystal: AlN; cover: H)", "what_changes": "the face", "here": "(000-1), with one top atom in four uncovered"}, {"series": "surface segregation, as the dopant changes (its sublattice: anion sites; crystal: AlN; face: (000-1); cover: H; with one top atom in four uncovered)", "what_changes": "the dopant", "here": "P"}], "method": {"slab": "The slab has 10 atomic layers, and was built at the bulk's r²SCAN+rVV10 lattice constants. Its lowest two layers are held, as is the underside's ending of H on three dangling bonds in four and NH₃ on the fourth. The top's reconstruction and cover were chosen, and weren't tested against others. The dopant was relaxed from the lattice's sites. No other form, such as an interstitial, was searched for. For this record DFT relaxed all but the 45 held atoms of the slab's 150 (Al₆₀PN₆₂H₂₇), in a periodic cell of 10.75 by 10.75 Å at 120° (1.00 nm²) that is 27.5 Å high.", "dft": "Plane-wave PAW DFT in our DFT code, with a cutoff of 510 eV (around which the plane waves fade out), a 2×2 mesh of k-points shifted from Γ by 0.5 and 0.5 of a step, Gaussian smearing of 0.02 eV and a dipole correction. Structures were converged on r²SCAN+rVV10's own forces, to 0.03 eV/Å unless a doubt says otherwise, by our optimiser, in which a learned potential only chooses the next point. Each energy is then a single point with a search for lower electronic states, magnetic ones included. The values in HSE06-D3(BJ), rev-vdW-DF2, RPBE and ωB97M-V are such single points on r²SCAN+rVV10's structures, and not those methods' own minima or saddles. RPBE has no dispersion term, so can put a state that dispersion binds, as it does a large adsorbed molecule, far too high.", "search": "Each slab was relaxed by DFT from the built lattice, with no search for rebuilt forms, so a lower form may exist."}, "known_errors": ["This sort of step missed our check against measurements. Against 6 measured segregation enthalpies on Si(001) and Ge(001), r²SCAN+rVV10 was off by 0.29 eV on average (53% of their mean size), and too low in 4. On the same structures the error was 0.30 eV (53%) in HSE06-D3(BJ), 0.26 eV (47%) in rev-vdW-DF2, 0.28 eV (51%) in RPBE. Of 9 differences over 0.3 eV between those cases, r²SCAN+rVV10 had the right sign in 8, and was off by 0.39 eV (72%) on average. The references are all one laboratory's, from growth that may not have reached equilibrium, and no compound was checked.", "On our structures, mostly of non-metals, VASP's single points repeated 133 of r²SCAN+rVV10's barriers to 0.008 eV on average (1% of their mean size), and 159 reaction energies to 0.012 eV (1%). A finer k-mesh moved such values by under 0.01 eV on average (under 1%), and by 0.17 eV at most.", "Segregation energies can depend more on the k-mesh than that average, where the dopant gives a carrier. A dopant can also give its carrier to the surface's own states, and its energy then needn't have levelled off by the deep reference's layer.", "Energies are electronic ones, extrapolated to no smearing, with no zero-point, thermal or entropy terms and no spin–orbit coupling. They hold for this slab and coverage, and the slab's size wasn't varied for this case."], "doubts": ["Some of these results are doubtful; see the notes after them."], "values": [{"quantity": "segregation energy to the top atomic layer (a covered site)", "definition": "The neutral slab's energy with the P atom there, less that with it in the fifth atomic layer, so it's negative where the shallower site is favoured. There is one P atom to 100 Å² of the face, so neither state is the dilute bulk's. Where a layer has several such sites, the lowest counts. In a covered site the P atom starts bonded to that site's H.", "eV": {"r²SCAN+rVV10": -1.07, "HSE06-D3(BJ)": -0.9, "rev-vdW-DF2": -0.95, "RPBE": -0.89, "ωB97M-V": -1.09}, "agreement": "The slab's 4 methods with dispersion agree on the sign, and span 0.19 eV, or 18% of r²SCAN+rVV10's value. RPBE, without dispersion, has the same sign as r²SCAN+rVV10."}, {"quantity": "segregation energy to the top atomic layer (a threefold site)", "definition": "As for the value before, at this site.", "eV": {"r²SCAN+rVV10": -2.37, "HSE06-D3(BJ)": -2.23, "rev-vdW-DF2": -2.21, "RPBE": -2.23, "ωB97M-V": -2.43}, "agreement": "The slab's 4 methods with dispersion agree on the sign, and span 0.22 eV, or 9% of r²SCAN+rVV10's value. RPBE, without dispersion, has the same sign as r²SCAN+rVV10."}, {"quantity": "segregation energy to the third atomic layer", "definition": "As for the value before, at this site.", "eV": {"r²SCAN+rVV10": -0.12, "HSE06-D3(BJ)": -0.08, "rev-vdW-DF2": -0.15, "RPBE": -0.18, "ωB97M-V": -0.14}, "agreement": "The slab's 4 methods with dispersion agree on the sign, and span 0.07 eV, or 58% of r²SCAN+rVV10's value. RPBE, without dispersion, has the same sign as r²SCAN+rVV10."}], "states": {"about": "All of these are r²SCAN+rVV10's, unless a key names another method. An atom's number is its place in the cell, and a bonded neighbour is any atom within about 1.3 times the sum of the covalent radii, which at a saddle can be a mere contact. A slab's gap and edges are those of the whole thin slab at its k-points, surface states and underside included, so they aren't the material's own. Those points omit Γ, so they can overstate even the slab's gap, and serve only to compare states. The dipole is the whole cell's, and is positive where its positive end is on top.", "each": [{"state": "P in the top atomic layer (a covered site)", "formula": "Al₆₀PN₆₂H₂₇", "forms_relaxed_by_dft": 1, "bonded_neighbours_Å": {"P5": "H149 1.41, Al18 2.28, Al15 2.29, Al19 2.29"}, "bader_charges_e": {"P5": -1.1}, "gap_eV": {"r²SCAN+rVV10": 3.63, "HSE06-D3(BJ)": 4.09}, "band_edges_from_the_vacuum_eV": {"r²SCAN+rVV10": {"highest_filled": -4.29, "lowest_empty": -0.67}, "HSE06-D3(BJ)": {"highest_filled": -4.78, "lowest_empty": -0.69}}, "dipole_e_Å": 1.01, "positions_Å": "P5 1.78 3.10 19.43; Al15 0.85 1.33 18.32; Al18 3.75 3.10 18.27; Al19 0.85 4.87 18.32; H149 1.92 3.10 20.83"}, {"state": "P in the top atomic layer (a threefold site)", "formula": "Al₆₀PN₆₂H₂₇", "forms_relaxed_by_dft": 1, "bonded_neighbours_Å": {"P1": "Al23 2.29, Al13 2.29, Al15 2.29"}, "bader_charges_e": {"P1": -2.25}, "gap_eV": {"r²SCAN+rVV10": 3.81, "HSE06-D3(BJ)": 4.3}, "band_edges_from_the_vacuum_eV": {"r²SCAN+rVV10": {"highest_filled": -4.66, "lowest_empty": -0.85}, "HSE06-D3(BJ)": {"highest_filled": -5.15, "lowest_empty": -0.84}}, "dipole_e_Å": 0.81, "positions_Å": "P1 1.79 0.00 19.68; Al13 3.62 0.00 18.31; Al15 0.88 1.59 18.31; Al23 0.88 -1.59 18.31"}, {"state": "P in the third atomic layer", "formula": "Al₆₀PN₆₂H₂₇", "forms_relaxed_by_dft": 1, "bonded_neighbours_Å": {"P27": "Al39 2.20, Al41 2.20, Al37 2.21, Al15 2.26"}, "bader_charges_e": {"P27": -2.35}, "gap_eV": {"r²SCAN+rVV10": 3.25, "HSE06-D3(BJ)": 3.64}, "band_edges_from_the_vacuum_eV": {"r²SCAN+rVV10": {"highest_filled": -3.96, "lowest_empty": -0.71}, "HSE06-D3(BJ)": {"highest_filled": -4.36, "lowest_empty": -0.72}}, "dipole_e_Å": 1.04, "positions_Å": "Al15 0.94 1.47 18.86; P27 0.88 1.57 16.61; Al37 1.90 -0.19 15.73; Al39 -1.12 1.56 15.69; Al41 1.90 3.30 15.69"}, {"state": "P in the fifth atomic layer", "formula": "Al₆₀PN₆₂H₂₇", "forms_relaxed_by_dft": 2, "bonded_neighbours_Å": {"P49": "Al61 2.20, Al71 2.20, Al63 2.20, Al37 2.27"}, "bader_charges_e": {"P49": -2.35}, "gap_eV": {"r²SCAN+rVV10": 3.01, "HSE06-D3(BJ)": 3.36}, "band_edges_from_the_vacuum_eV": {"r²SCAN+rVV10": {"highest_filled": -3.63, "lowest_empty": -0.63}, "HSE06-D3(BJ)": {"highest_filled": -4.02, "lowest_empty": -0.66}}, "dipole_e_Å": 1.21, "positions_Å": "Al37 1.79 0.00 16.34; P49 1.79 0.00 14.07; Al61 3.81 0.00 13.20; Al63 0.78 1.75 13.20; Al71 0.78 -1.75 13.20"}]}, "notes_on_the_results": {"doubts": ["As DFT relaxed the state “P in the fifth atomic layer”, N1–Al37 formed.", "The slab is bonded otherwise in the state “P in the top atomic layer (a covered site)” than in “P in the fifth atomic layer” (N1–Al37 parted), so the energy between them includes that rebuilding.", "The slab is bonded otherwise in the state “P in the top atomic layer (a threefold site)” than in “P in the fifth atomic layer” (P1–Al37 parted), so the energy between them includes that rebuilding.", "The slab is bonded otherwise in the state “P in the third atomic layer” than in “P in the fifth atomic layer” (N1–Al37 parted), so the energy between them includes that rebuilding."]}, "run_times": ["r²SCAN+rVV10 relaxation in our DFT code, with the learned potential PET-MAD choosing the steps, 5 runs (150 atoms): 103 to 255 s each on 16 vCPUs (AMD EPYC, Intel Xeon).", "r²SCAN+rVV10 single point in our DFT code, with a search for lower electronic states, 5 runs (150 atoms): 75 to 192 s each on 16 vCPUs (AMD EPYC, AMD EPYC 9755, Intel Xeon).", "rev-vdW-DF2 single point in our DFT code, with a search for lower electronic states, 4 runs (150 atoms): 58 to 127 s each on 16 vCPUs (AMD EPYC, Intel Xeon).", "RPBE single point in our DFT code, with a search for lower electronic states, 4 runs (150 atoms): 41 to 61 s each on 16 vCPUs (AMD EPYC).", "HSE06-D3(BJ) single point in our DFT code, with a search for lower electronic states, 4 runs (150 atoms): 16 to 22 s each on one H100.", "ωB97M-V single point in our DFT code, with a search for lower electronic states, 4 runs (150 atoms): 37 to 39 s each on one H100."]}